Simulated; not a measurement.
{"formula": "Nb6Co16Ge7", "space_group": "Fm-3m", "property": "altermagnetism and spin splitting", "method": {"name": "r²SCAN", "program": "dft", "known_error": "Its classing of a given order agreed with a second analysis for all 137 antiferromagnets in our tests, so it is as sure as the calculated order and structure."}, "notes": ["The remaining notes are on the crystal's structure and ground state.", "r²SCAN puts the magnetic metals Cr, Fe and Co too low in energy beside many of their compounds, so one that has been made can seem unstable, most of all where that element is among its competing phases.", "r²SCAN can give a metal moments that are too large, or that the real one lacks, and can choose the wrong order."], "structure": {"cell": {"a": 11.364}, "sites": [["Nb", "24e", 0.2977, 0, 0], ["Co", "32f", 0.1191, 0.1191, 0.1191], ["Co", "32f", 0.3289, 0.3289, 0.3289], ["Ge", "4a", 0, 0, 0], ["Ge", "24d", 0, 0.25, 0.25]], "relaxed_in": "r²SCAN", "starting_structure": "a calculated one from the Materials Project"}, "values": {"is_altermagnet": false, "largest_spin_moment_within_a_sphere_μB": 1.38, "best_other_order_less_best_altermagnet_meV_per_magnetic_atom": -70}, "ground_state": {"method": "r²SCAN", "program": "dft", "energy_above_hull_meV_per_atom": 111, "magnetic_order": "antiferromagnetic"}, "notes_on_the_results": {"notes": ["In the calculated order, spins are parallel out to 2.54 Å, and opposed in all of the Co1–Co1 pairs at 2.71 Å and in none at 3.83 Å. An element's sites are numbered as they come in the structure. The real crystal's pattern can be another.", "It isn't an altermagnet, since an inversion takes one spin's atoms to the other's, which makes the two spins' bands the same at every k-point. Of the orders that were searched, the best altermagnet lies 70 meV per Co higher. That compares the best order of each sort on the structure and k-points of the search's rougher runs, and so leaves out what each gains by relaxing."]}}